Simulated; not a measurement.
{"formula": "SrBi2Nb2O9", "space_group": "Cmc2_1", "property": "the phonon spectrum, its stability, and the vibrational entropy and zero-point energy", "method": {"name": "harmonic phonons, starting from the crystal as relaxed in r²SCAN", "program": "dft", "settings": {"functional": "PBEsol"}, "run_in": "PBEsol", "as_run": ["The crystal was first relaxed again in that method, from 13.90 to 13.67 Å³ per atom.", "The LO–TO splitting is from Born charges and ε∞ found by perturbation theory with PBEsol."], "by_quantity": ["standard entropy: PBEsol, harmonic, at 298 K, on the crystal relaxed again in that", "heat capacity: PBEsol, harmonic, at constant volume, at 298 K, on the crystal relaxed again in that", "highest phonon at Γ without LO–TO splitting: PBEsol, harmonic, on the crystal relaxed again in that"], "in_general": "Force constants come from frozen waves, after relaxing the crystal again if the functional is another, and the LO–TO splitting from Born charges. Anharmonicity is left out, so a structure that heat keeps stable can have imaginary modes. Soft modes depend strongly on the cell, and therefore on the functional. Nine in ten simple crystals' entropies lie within 6% of measured ones (76 tests; CRC Handbook; Robie and Hemingway, 1995). The DFT code gives the forces and Born charges. Our own scripts find the force constants and frequencies at the calculated wavevectors. phonopy interpolates between them, and the scripts sum over its modes."}, "notes": ["Harmonic phonons with PBEsol, by frozen waves at 6 distinct wavevectors, interpolated by phonopy from a superlattice that is at least 11 Å across. The crystal was first relaxed again in that method, from 13.90 to 13.67 Å³ per atom. The LO–TO splitting is from Born charges and ε∞ found by perturbation theory with PBEsol.", "Dispersion: every mode's frequency in cm⁻¹ along three lines from Γ, in the reciprocal axes of the conventional cell, up to the wave that doubles the primitive cell. A point with * is interpolated. At ζ = 0 the modes have the field of a long wave along that line."], "values": {"has_no_imaginary_phonon_by_PBEsol": true, "lowest_optical_phonon_at_Γ_(negative_if_imaginary)_by_PBEsol_in_cm⁻¹": 44, "highest_phonon_at_Γ_without_the_LO_shift_by_PBEsol_in_cm⁻¹": 870, "lowest_phonon_among_the_waves_that_double_the_cell_(negative_if_imaginary)_by_PBEsol_in_cm⁻¹": 29, "most_imaginary_phonon_(negative_or_0_if_there_is_none)_by_PBEsol_in_cm⁻¹": 0, "top_of_the_phonon_spectrum_by_PBEsol_in_cm⁻¹": 870, "mean_phonon_frequency_by_PBEsol_in_cm⁻¹": 309, "ratio_of_the_lowest_phonon_gap's_upper_edge_to_its_lower_(1_if_there_is_no_gap)_by_PBEsol": 1, "zero-point_energy_by_PBEsol_in_meV_per_atom": 57.5, "vibrational_entropy_at_298_K_by_PBEsol_in_J/(K·mol_of_atoms)": 23.8, "harmonic_heat_capacity_at_298_K_by_PBEsol_in_J/(K·mol_of_atoms)": 20.2}, "structure": {"cell": {"a": 24.981, "b": 5.573, "c": 5.591}, "sites": [["Sr", "4a", 0, 0.25, 0], ["Bi", "8b", 0.1998, 0.2188, 0.078], ["Nb", "8b", 0.0835, 0.2504, 0.4966], ["O", "4a", 0, 0.297, 0.4636], ["O", "8b", 0.0675, 0.0188, 0.7378], ["O", "8b", 0.0847, 0.4754, 0.1987], ["O", "8b", 0.1567, 0.1833, 0.4613], ["O", "8b", 0.2501, 0.479, 0.2829]], "relaxed_in": "r²SCAN", "starting_structure": "a calculated one from the Materials Project"}, "notes_on_the_results": {"notes": ["Structure in PBEsol: {\"group\": \"Cmc2_1\", \"cell\": {\"a\": 24.874, \"b\": 5.542, \"c\": 5.554}, \"sites\": [[\"Sr\", \"4a\", 0, 0.2489, 0], [\"Bi\", \"8b\", 0.1996, 0.2192, 0.068], [\"Nb\", \"8b\", 0.0835, 0.2507, 0.4922], [\"O\", \"4a\", 0, 0.3011, 0.4611], [\"O\", \"8b\", 0.0669, 0.021, 0.7384], [\"O\", \"8b\", 0.0856, 0.4698, 0.1917], [\"O\", \"8b\", 0.1568, 0.1777, 0.4614], [\"O\", \"8b\", 0.2488, 0.4854, 0.2842]]} Neighbours: Sr has 12 O (8 at 2.50 to 2.68 and 4 at 3.01 to 3.15 Å) [distorted SrO₁₂ cuboctahedron]. Bi has 6 O at 2.18 to 2.58 Å. Nb has 6 O at 1.88 to 2.10 Å [NbO₆ octahedron, uneven bonds, angles 81 to 102°]. O1 has 2 Nb at 2.10 Å (162° apart) and 4 Sr (2 at 2.50 to 2.58 and 2 at 3.01 to 3.06 Å). O2 has 2 Nb at 1.91 and 2.10 Å (156° apart) and 2 Sr at 2.54 and 2.60 Å. O3 has 2 Nb at 1.91 and 2.06 Å (161° apart) and 2 Sr at 2.68 and 3.15 Å. O4 has 1 Nb at 1.88 Å and 2 Bi at 2.44 and 2.51 Å. O5 has 4 Bi at 2.18 to 2.58 Å. The shortest Sr–Nb distance is 3.43 Å, Bi–Bi 3.69 Å, Bi–Nb 3.73 Å, Sr–Sr 3.91 Å and Nb–Nb 3.92 Å.", "Stability: no mode is imaginary at the wavevectors that were calculated, and the interpolation finds none between them, though it can miss a weak instability to a uniform strain.", "At Γ the optical modes are at 44, 47, 51, 52, 71, 77, 79, 81, 98, 98, 100, 103, 123, 125, 128, 134, 136, 144, 146, 146, 151, 152, 160, 164, 169, 177, 178, 193, 201, 204, 216, 221 (×2), 225, 229, 241, 243, 252, 254, 257, 266, 267, 275, 299, 304, 305, 308, 321, 322, 323, 327, 342, 353, 354, 354, 388, 408, 411, 412, 421, 430, 433, 437, 438, 442, 473, 500, 526, 547, 559, 562, 576, 598, 622, 622, 622, 633, 725, 769, 869 and 870 cm⁻¹. That is without the field of a longitudinal wave, which raises no mode above the highest. No mode elsewhere is higher.", "On the zone's boundary, where a wave doubles the cell, the lowest mode at each point is 29 cm⁻¹ at q = (1, 0, 0), 40 cm⁻¹ at q = (1/2, 1/2, 0), 42 cm⁻¹ at q = (0, 0, 1/2), 49 cm⁻¹ at q = (1, 0, 1/2) and 50 cm⁻¹ at q = (1/2, 1/2, 1/2). The softest has 85% of its kinetic energy on Bi, and moves the atoms mostly along c. Bi moves furthest. Here q is in the reciprocal axes of the conventional cell.", "The spectrum has no gap wider than 6 cm⁻¹.", "The mean frequency is 309 cm⁻¹. By element it is 142 for Sr, 97 for Bi, 249 for Nb and 388 for O. At 298 K the root-mean-square displacement along one axis, averaged over all directions, is 0.081 Å for Sr, 0.092 Å for Bi, 0.064 Å for Nb and 0.095 Å for O.", "The zero-point energy is 57.5 meV per atom, and the vibrational free energy, with it, is 22 meV per atom at 298 K, −79 at 600 K and −269 at 1000 K. At 298 K the entropy is 23.8 and the heat capacity at constant volume 20.2 J/(K·mol of atoms), which is 81% of 3R. These leave out anharmonicity and thermal expansion.", "Along (ζ, 0, 0), ζ = 0: 0 (×3), 47, 51, 52, 70, 77, 79, 81, 88, 98 (×2), 103, 107, 123, 125, 128, 134, 136, 146, 146, 150, 151, 152, 160, 169, 177, 178, 187, 193, 201, 204, 216, 221, 225, 229, 237, 241, 243, 252, 255, 257, 267, 267, 275, 299, 304, 305, 313, 321, 322, 327, 342, 346, 354, 354, 388, 408, 410, 412, 415, 421, 430, 433, 437, 438, 442, 500, 526, 547, 559, 562, 562, 576, 616, 622, 622, 633, 674, 768, 769, 869, 870; ζ = 1/2*: 18, 18, 25, 45, 50, 57, 69, 74, 80, 80, 83, 98, 99, 103, 105, 122, 128, 130, 134, 134, 139, 144, 151, 151, 159, 160, 170, 177, 177, 185, 192, 204 (×2), 217, 222, 223, 225, 235, 240, 241, 253, 254, 257, 266, 269, 278, 302, 303, 306, 313, 321, 323, 327, 337, 349, 352, 357, 388, 408, 410, 412, 415, 421, 427, 433, 434, 438, 446, 502, 526, 547, 559, 562, 562, 576, 616, 621, 623, 633, 674, 767, 770, 869, 870; ζ = 1: 29, 29, 34, 41, 55, 59, 63, 71, 77, 81, 82, 98, 100, 102, 105, 122, 127, 131, 134, 134, 139, 143, 151, 152, 161, 162, 171, 176, 179, 182, 191, 205, 210, 215, 218, 223, 224, 232, 239, 240, 253, 254, 258, 265, 271, 280, 302, 305, 306, 312, 322, 326, 326, 332, 350, 352, 358, 388, 408, 410, 412, 416, 421, 424, 432, 434, 438, 447, 503, 525, 546, 559, 562, 563, 576, 616, 621, 623, 633, 674, 767, 770, 869, 870.", "Along (0, ζ, 0), ζ = 0: 0 (×3), 44, 51, 51, 52, 71, 77, 81, 81, 98 (×2), 100, 103, 123, 125, 131, 134, 136, 144, 146, 146, 151, 152, 160, 164, 169, 177, 178, 193, 204, 213, 221 (×2), 225, 229, 241, 243, 252, 254, 257, 263, 266, 275, 299, 304, 305, 308, 313, 322, 323, 327, 342, 353, 354, 354, 388, 396, 408, 411, 412, 421, 432, 433, 438, 442, 458, 473, 501, 526, 547, 559, 576, 598, 618, 622 (×2), 633, 725, 749, 769, 870, 870; ζ = 1/2*: 40, 46, 46, 56, 70, 72, 76, 82, 89, 91, 99, 105, 108, 113, 117, 121, 127, 132, 139, 145, 148, 154, 159, 162, 169, 173, 179, 185, 188, 193, 204, 212, 215, 219, 227, 233, 237, 243, 263, 266, 269, 272, 274, 284, 286, 290, 297, 307, 312, 316, 323, 333, 334, 345, 353, 353, 362, 369, 374, 377, 378, 394, 430, 444, 445, 446, 453, 466, 476, 489, 514 (×2), 589, 600, 609, 613, 615, 620, 663, 666, 817, 831, 835, 850; ζ = 1: 29, 29, 34, 41, 55, 59, 63, 71, 77, 81, 82, 98, 100, 102, 105, 122, 127, 131, 134, 134, 139, 143, 151, 152, 161, 162, 171, 176, 179, 182, 191, 205, 210, 215, 218, 223, 224, 232, 239, 240, 253, 254, 258, 265, 271, 280, 302, 305, 306, 312, 322, 326, 326, 332, 350, 352, 358, 388, 408, 410, 412, 416, 421, 424, 432, 434, 438, 447, 503, 525, 546, 559, 562, 563, 576, 616, 621, 623, 633, 674, 767, 770, 869, 870.", "Along (0, 0, ζ), ζ = 0: 0 (×3), 44, 47, 52, 54, 71, 77, 79, 82, 98, 100, 103, 103, 125, 128, 129, 134, 136, 144, 146, 147, 152, 152, 160, 164, 169, 177, 185, 193, 201, 213, 216, 221, 225, 229, 241, 242, 252, 254, 257, 262, 266, 267, 297, 304, 305, 308, 311, 321, 323, 327, 339, 353, 354, 354, 387, 408, 410, 411, 421, 430, 430, 433, 437, 441, 442, 473, 500, 526, 547, 559, 562, 598, 622 (×2), 622, 632, 725, 732, 773, 869, 870; ζ = 1/4*: 30, 35, 47, 53, 59, 69, 73, 73, 79, 82, 90, 97, 111, 117, 118, 119, 130, 134 (×2), 140, 142, 145, 155, 155, 164, 165, 167, 180, 180, 187, 196, 204, 210, 211, 214, 215, 233, 243, 247, 257, 267, 272, 272, 276, 289, 293, 302, 304, 306, 314, 323, 329, 334, 344, 349, 351, 355, 392, 401, 406, 406, 412, 423, 427, 428, 444, 451, 455, 473, 488, 523, 524, 559, 573, 611, 623, 626, 628, 636, 692, 758, 802, 862, 862; ζ = 1/2: 42 (×2), 55 (×2), 73 (×2), 75 (×2), 93 (×2), 105 (×2), 112 (×2), 116 (×2), 133 (×2), 133 (×2), 159 (×2), 159 (×2), 178 (×2), 178 (×2), 190 (×2), 194 (×2), 213 (×2), 230 (×2), 244 (×2), 247 (×2), 262 (×2), 280 (×2), 293 (×2), 299 (×2), 314 (×2), 324 (×2), 353 (×2), 369 (×2), 376 (×2), 392 (×2), 409 (×2), 412 (×2), 440 (×2), 465 (×2), 470 (×2), 515 (×2), 586 (×2), 599 (×2), 636 (×2), 649 (×2), 825 (×2), 838 (×2)."]}, "run_times": {"this_calculation": ["PBEsol single point, 3 runs (28 atoms): from 13 s (36 k-points) to 36 s (96 k-points) on 4 vCPUs (AMD EPYC), summing to 76 s.", "PBEsol single point, 195 runs: from 15 s (28 atoms, 96 k-points) to 2.0 min (56 atoms, 48 k-points) on 16 vCPUs, summing to 2.5 h.", "PBEsol relaxation (28 atoms, 36 k-points, 9 steps): 13 s on 16 vCPUs (AMD EPYC).", "PBEsol single point with band energies (28 atoms, 36 k-points, bands at 43 k-points): 18 s on 16 vCPUs (Intel Xeon).", "PBEsol single point with band energies (28 atoms, 36 k-points, bands at 10 k-points): 18 s on 4 vCPUs (AMD EPYC).", "PBEsol DFPT permittivity and Born charges with their ground state (28 atoms, 48 k-points, further k-points of its own for the field's response): 24 s on 16 vCPUs (AMD EPYC).", "phonopy, phonon spectrum and thermal properties from given force constants (28 atoms): 8 s on 4 vCPUs (AMD EPYC).", "phonopy, phonon dispersion from given force constants (28 atoms): 2 s on 4 vCPUs (AMD EPYC).", "Together these used 40 vCPU-hours."]}}